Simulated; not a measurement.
{"series": "Nb on Ga in α-Ga₂O₃", "what_changes": "the dopant's concentration, and with it the shape of its ordered array", "about": "These values are gathered from the members' own records, and the series may have further members that aren't given here. A pair of members is compared in the methods that have both. The methods disagree on it if two put it in opposite orders, each by more than any stated margin, and it's otherwise too close to tell if one is within that margin. Signs are counted likewise. A percentage is null where the mean size is within the margin. Agreement between methods doesn't show that they're right.", "quantities": [{"quantity": "free electrons for each dopant, with holes negative", "methods_and_checks": ["Plane-wave PAW calculations in VASP 6.6.1 (our patched build) of ordered supercells with the undoped lattice, on r²SCAN's structures (with rVV10 in a layered host), with no spin–orbit coupling. Our own script unfolds their bands onto the host's."], "members": [{"member": "1.56% of the Ga sites (6.5×10²⁰ cm⁻³)", "note": "In r²SCAN, TASK and LAK it has a moment. In r²SCAN and LAK its own states pin the Fermi level, so its carriers are a rough estimate, which is very sensitive to its bonds and the k-mesh. In TASK other states lie between the host's edges, so the cell's own gap is narrower.", "r²SCAN": 0.23, "TASK": 0.0, "LAK": 0.03}, {"member": "3.12% of the Ga sites (1.3×10²¹ cm⁻³)", "note": "In HSE06, r²SCAN, TASK and LAK it has a moment. In r²SCAN its own states pin the Fermi level, so its carriers are a rough estimate, which is very sensitive to its bonds and the k-mesh. In HSE06 and TASK other states lie between the host's edges, so the cell's own gap is narrower.", "HSE06": 0.0, "r²SCAN": 0.12, "TASK": 0.0, "LAK": 0.0}, {"member": "6.25% of the Ga sites (2.6×10²¹ cm⁻³)", "note": "In HSE06, r²SCAN, TASK and LAK it has a moment. In r²SCAN its own states pin the Fermi level, so its carriers are a rough estimate, which is very sensitive to its bonds and the k-mesh. In HSE06 and TASK other states lie between the host's edges, so the cell's own gap is narrower.", "HSE06": 0.0, "r²SCAN": 0.03, "TASK": 0.0, "LAK": 0.0}], "agreement": {"margin": 0.15, "all methods": {"on_each_member's_sign": {"agree": 0, "disagree": 0, "too_close_to_tell": 3}, "on_each_pair's_order": {"agree": 0, "disagree": 0, "too_close_to_tell": 3}}, "TASK against r²SCAN": {"on_each_member's_sign": {"agree": 0, "disagree": 0, "too_close_to_tell": 3}, "on_each_pair's_order": {"agree": 0, "disagree": 0, "too_close_to_tell": 3}, "mean_difference": -0.127, "mean_absolute_difference_as_percent_of_the_mean_size": null, "mean_absolute_difference_in_changes_between_members_as_percent_of_their_mean_size": null}, "LAK against r²SCAN": {"on_each_member's_sign": {"agree": 0, "disagree": 0, "too_close_to_tell": 3}, "on_each_pair's_order": {"agree": 0, "disagree": 0, "too_close_to_tell": 3}, "mean_difference": -0.117, "mean_absolute_difference_as_percent_of_the_mean_size": null, "mean_absolute_difference_in_changes_between_members_as_percent_of_their_mean_size": null}, "HSE06 against r²SCAN": {"on_each_member's_sign": {"agree": 0, "disagree": 0, "too_close_to_tell": 2}, "on_each_pair's_order": {"agree": 0, "disagree": 0, "too_close_to_tell": 1}, "mean_difference": -0.075, "mean_absolute_difference_as_percent_of_the_mean_size": null, "mean_absolute_difference_in_changes_between_members_as_percent_of_their_mean_size": null}}}, {"quantity": "the gap between the cell's own filled and empty bands, at the undoped lattice, in eV", "methods_and_checks": ["Plane-wave PAW calculations in VASP 6.6.1 (our patched build) of ordered supercells with the undoped lattice, on r²SCAN's structures (with rVV10 in a layered host), with no spin–orbit coupling. Our own script unfolds their bands onto the host's. It's over the k-points that were run, and counts the dopant's own bands. It's negative where they overlap, and isn't given where the carriers are clearly free or a band is partly filled. "], "members": [{"member": "1.56% of the Ga sites (6.5×10²⁰ cm⁻³)", "note": "In r²SCAN, TASK and LAK it has a moment. In r²SCAN and LAK its own states pin the Fermi level, so its carriers are a rough estimate, which is very sensitive to its bonds and the k-mesh. In TASK other states lie between the host's edges, so the cell's own gap is narrower.", "TASK": 0.16}, {"member": "3.12% of the Ga sites (1.3×10²¹ cm⁻³)", "note": "In HSE06, r²SCAN, TASK and LAK it has a moment. In r²SCAN its own states pin the Fermi level, so its carriers are a rough estimate, which is very sensitive to its bonds and the k-mesh. In HSE06 and TASK other states lie between the host's edges, so the cell's own gap is narrower.", "HSE06": 0.524, "TASK": 0.208, "LAK": -0.013}, {"member": "6.25% of the Ga sites (2.6×10²¹ cm⁻³)", "note": "In HSE06, r²SCAN, TASK and LAK it has a moment. In r²SCAN its own states pin the Fermi level, so its carriers are a rough estimate, which is very sensitive to its bonds and the k-mesh. In HSE06 and TASK other states lie between the host's edges, so the cell's own gap is narrower.", "HSE06": 0.64, "TASK": 0.296, "LAK": -0.01}], "agreement": {"margin": 0.01, "all methods": {"on_each_member's_sign": {"agree": 0, "disagree": 1, "too_close_to_tell": 1}, "on_each_pair's_order": {"agree": 0, "disagree": 0, "too_close_to_tell": 1}}, "HSE06 against TASK": {"on_each_member's_sign": {"agree": 2, "disagree": 0}, "on_each_pair's_order": {"agree": 1, "disagree": 0}, "mean_difference": 0.33, "mean_absolute_difference_as_percent_of_the_mean_size": 131.0, "mean_absolute_difference_in_changes_between_members_as_percent_of_their_mean_size": 31.8}, "LAK against TASK": {"on_each_member's_sign": {"agree": 0, "disagree": 1, "too_close_to_tell": 1}, "on_each_pair's_order": {"agree": 0, "disagree": 0, "too_close_to_tell": 1}, "mean_difference": -0.264, "mean_absolute_difference_as_percent_of_the_mean_size": 104.6, "mean_absolute_difference_in_changes_between_members_as_percent_of_their_mean_size": 96.6}}}, {"quantity": "the change in the gap between the host's band edges, at the undoped lattice, in eV", "methods_and_checks": ["Plane-wave PAW calculations in VASP 6.6.1 (our patched build) of ordered supercells with the undoped lattice, on r²SCAN's structures (with rVV10 in a layered host), with no spin–orbit coupling. Our own script unfolds their bands onto the host's. None of these functionals has the carriers' dynamical screening, which narrows a real doped crystal's gap, and only the hybrid has part of their exchange. The gap's narrowing by carriers missed our check: for Si in β-Ga₂O₃ and Zn in GaAs, HSE06 gave only about 12% of that inferred from measurements, and the meta-GGAs about 5%. For 11 isovalent dopants in tetrahedral hosts and In₂O₃, HSE06's change of gap, with the lattice free, always had the measured sign, and a median error of 0.02 eV, or 18% (15 to 34% in the meta-GGAs). It missed our check on the differences between one host's dopants. The array's shape matters. For 147 dopants in two shapes of cell, scaled to one concentration, r²SCAN's change of gap differed by a median of 0.012 eV (28% of it), and for one in ten by over 0.04 eV, or more than its own size. The edges are the host's own, at 0.45 of the way from Γ to X and at Γ, and each is the mean of any states that the dopant splits, at one k-point of the cell. Its own states, a split-off one or another valley may lie further into the gap."], "members": [{"member": "1.56% of the Ga sites (6.5×10²⁰ cm⁻³)", "note": "In r²SCAN, TASK and LAK it has a moment. In r²SCAN and LAK its own states pin the Fermi level, so its carriers are a rough estimate, which is very sensitive to its bonds and the k-mesh. In TASK other states lie between the host's edges, so the cell's own gap is narrower.", "r²SCAN": 0.067, "TASK": 0.069, "LAK": 0.07}, {"member": "3.12% of the Ga sites (1.3×10²¹ cm⁻³)", "note": "In HSE06, r²SCAN, TASK and LAK it has a moment. In r²SCAN its own states pin the Fermi level, so its carriers are a rough estimate, which is very sensitive to its bonds and the k-mesh. In HSE06 and TASK other states lie between the host's edges, so the cell's own gap is narrower.", "HSE06": 0.139, "r²SCAN": 0.137, "TASK": 0.135, "LAK": 0.14}, {"member": "6.25% of the Ga sites (2.6×10²¹ cm⁻³)", "note": "In HSE06, r²SCAN, TASK and LAK it has a moment. In r²SCAN its own states pin the Fermi level, so its carriers are a rough estimate, which is very sensitive to its bonds and the k-mesh. In HSE06 and TASK other states lie between the host's edges, so the cell's own gap is narrower.", "HSE06": 0.301, "r²SCAN": 0.297, "TASK": 0.292, "LAK": 0.303}], "agreement": {"margin": 0.01, "all methods": {"on_each_member's_sign": {"agree": 3, "disagree": 0}, "on_each_pair's_order": {"agree": 3, "disagree": 0}}, "TASK against r²SCAN": {"on_each_member's_sign": {"agree": 3, "disagree": 0}, "on_each_pair's_order": {"agree": 3, "disagree": 0}, "mean_difference": -0.00167, "mean_absolute_difference_as_percent_of_the_mean_size": 1.8, "mean_absolute_difference_in_changes_between_members_as_percent_of_their_mean_size": 3.0}, "LAK against r²SCAN": {"on_each_member's_sign": {"agree": 3, "disagree": 0}, "on_each_pair's_order": {"agree": 3, "disagree": 0}, "mean_difference": 0.004, "mean_absolute_difference_as_percent_of_the_mean_size": 2.4, "mean_absolute_difference_in_changes_between_members_as_percent_of_their_mean_size": 1.3}, "HSE06 against r²SCAN": {"on_each_member's_sign": {"agree": 2, "disagree": 0}, "on_each_pair's_order": {"agree": 1, "disagree": 0}, "mean_difference": 0.003, "mean_absolute_difference_as_percent_of_the_mean_size": 1.4, "mean_absolute_difference_in_changes_between_members_as_percent_of_their_mean_size": 1.3}}}, {"quantity": "the change in the gap once the lattice is free, in eV", "methods_and_checks": ["Plane-wave PAW calculations in VASP 6.6.1 (our patched build) of ordered supercells with the undoped lattice, on r²SCAN's structures (with rVV10 in a layered host), with no spin–orbit coupling. Our own script unfolds their bands onto the host's. None of these functionals has the carriers' dynamical screening, which narrows a real doped crystal's gap, and only the hybrid has part of their exchange. The gap's narrowing by carriers missed our check: for Si in β-Ga₂O₃ and Zn in GaAs, HSE06 gave only about 12% of that inferred from measurements, and the meta-GGAs about 5%. For 11 isovalent dopants in tetrahedral hosts and In₂O₃, HSE06's change of gap, with the lattice free, always had the measured sign, and a median error of 0.02 eV, or 18% (15 to 34% in the meta-GGAs). It missed our check on the differences between one host's dopants. The array's shape matters. For 147 dopants in two shapes of cell, scaled to one concentration, r²SCAN's change of gap differed by a median of 0.012 eV (28% of it), and for one in ten by over 0.04 eV, or more than its own size. The edges are the host's own, at 0.45 of the way from Γ to X and at Γ, and each is the mean of any states that the dopant splits, at one k-point of the cell. Its own states, a split-off one or another valley may lie further into the gap. To that is added the undoped host's change of gap, in r²SCAN, under the strain that would free the doped cell."], "members": [{"member": "1.56% of the Ga sites (6.5×10²⁰ cm⁻³)", "note": "In r²SCAN, TASK and LAK it has a moment. In r²SCAN and LAK its own states pin the Fermi level, so its carriers are a rough estimate, which is very sensitive to its bonds and the k-mesh. In TASK other states lie between the host's edges, so the cell's own gap is narrower.", "r²SCAN": 0.007, "TASK": 0.008, "LAK": 0.01}, {"member": "3.12% of the Ga sites (1.3×10²¹ cm⁻³)", "note": "In HSE06, r²SCAN, TASK and LAK it has a moment. In r²SCAN its own states pin the Fermi level, so its carriers are a rough estimate, which is very sensitive to its bonds and the k-mesh. In HSE06 and TASK other states lie between the host's edges, so the cell's own gap is narrower.", "HSE06": 0.021, "r²SCAN": 0.019, "TASK": 0.016, "LAK": 0.021}, {"member": "6.25% of the Ga sites (2.6×10²¹ cm⁻³)", "note": "In HSE06, r²SCAN, TASK and LAK it has a moment. In r²SCAN its own states pin the Fermi level, so its carriers are a rough estimate, which is very sensitive to its bonds and the k-mesh. In HSE06 and TASK other states lie between the host's edges, so the cell's own gap is narrower.", "HSE06": 0.061, "r²SCAN": 0.056, "TASK": 0.051, "LAK": 0.062}], "agreement": {"margin": 0.01, "all methods": {"on_each_member's_sign": {"agree": 2, "disagree": 0, "too_close_to_tell": 1}, "on_each_pair's_order": {"agree": 2, "disagree": 0, "too_close_to_tell": 1}}, "TASK against r²SCAN": {"on_each_member's_sign": {"agree": 2, "disagree": 0, "too_close_to_tell": 1}, "on_each_pair's_order": {"agree": 2, "disagree": 0, "too_close_to_tell": 1}, "mean_difference": -0.00233, "mean_absolute_difference_as_percent_of_the_mean_size": 11.0, "mean_absolute_difference_in_changes_between_members_as_percent_of_their_mean_size": 12.2}, "LAK against r²SCAN": {"on_each_member's_sign": {"agree": 2, "disagree": 0, "too_close_to_tell": 1}, "on_each_pair's_order": {"agree": 3, "disagree": 0}, "mean_difference": 0.00367, "mean_absolute_difference_as_percent_of_the_mean_size": 13.4, "mean_absolute_difference_in_changes_between_members_as_percent_of_their_mean_size": 8.2}, "HSE06 against r²SCAN": {"on_each_member's_sign": {"agree": 2, "disagree": 0}, "on_each_pair's_order": {"agree": 1, "disagree": 0}, "mean_difference": 0.0035, "mean_absolute_difference_as_percent_of_the_mean_size": 9.3, "mean_absolute_difference_in_changes_between_members_as_percent_of_their_mean_size": 8.1}}}, {"quantity": "the Fermi level's depth into the conduction band, in eV", "methods_and_checks": ["Plane-wave PAW calculations in VASP 6.6.1 (our patched build) of ordered supercells with the undoped lattice, on r²SCAN's structures (with rVV10 in a layered host), with no spin–orbit coupling. Our own script unfolds their bands onto the host's. The rise of the absorption edge, or of the Fermi level over the valence edge, missed our check: for 10 donors in oxides and GaN, HSE06's was always above the measured one, by a median of 0.24 eV, or 82%, and the meta-GGAs' by 0.23 to 0.29 eV. It had the right order in 39 of the 41 pairs of one lab's samples that differ by over 0.05 eV. Between two shapes of cell, for 120 donors and acceptors in r²SCAN, the dopant's effect on the Fermi level differed by a median of 0.006 eV (2% of its depth), and for one in ten by over 0.04 eV (9%). Its effect on the mass differed by under 4% of the mass for nine in ten."], "members": [{"member": "1.56% of the Ga sites (6.5×10²⁰ cm⁻³)", "note": "In r²SCAN, TASK and LAK it has a moment. In r²SCAN and LAK its own states pin the Fermi level, so its carriers are a rough estimate, which is very sensitive to its bonds and the k-mesh. In TASK other states lie between the host's edges, so the cell's own gap is narrower.", "r²SCAN": 0.369, "LAK": 0.098}, {"member": "3.12% of the Ga sites (1.3×10²¹ cm⁻³)", "note": "In HSE06, r²SCAN, TASK and LAK it has a moment. In r²SCAN its own states pin the Fermi level, so its carriers are a rough estimate, which is very sensitive to its bonds and the k-mesh. In HSE06 and TASK other states lie between the host's edges, so the cell's own gap is narrower.", "r²SCAN": 0.384}, {"member": "6.25% of the Ga sites (2.6×10²¹ cm⁻³)", "note": "In HSE06, r²SCAN, TASK and LAK it has a moment. In r²SCAN its own states pin the Fermi level, so its carriers are a rough estimate, which is very sensitive to its bonds and the k-mesh. In HSE06 and TASK other states lie between the host's edges, so the cell's own gap is narrower.", "r²SCAN": 0.252}]}, {"quantity": "the lattice's mean linear strain over the dopants' density, in Å³", "methods_and_checks": ["r²SCAN in VASP 6.6.1 (our patched build): the stress of an ordered supercell, relaxed at the undoped lattice, over the host's stiffness. Against measured lattices, for 17 dopants in Si, Ge, diamond, GaAs, GaSb and two oxides, the median error in the strain over the dopants' density was 0.25 Å³, or 9%, with every sign right, which passed our check. In those oxides, Nb's in SrTiO₃ was 1% too large, and Sn's in In₂O₃ 37% too small. It has no layered host. "], "members": [{"member": "1.56% of the Ga sites (6.5×10²⁰ cm⁻³)", "note": "In r²SCAN, TASK and LAK it has a moment. In r²SCAN and LAK its own states pin the Fermi level, so its carriers are a rough estimate, which is very sensitive to its bonds and the k-mesh. In TASK other states lie between the host's edges, so the cell's own gap is narrower.", "r²SCAN": 2.78}, {"member": "3.12% of the Ga sites (1.3×10²¹ cm⁻³)", "note": "In HSE06, r²SCAN, TASK and LAK it has a moment. In r²SCAN its own states pin the Fermi level, so its carriers are a rough estimate, which is very sensitive to its bonds and the k-mesh. In HSE06 and TASK other states lie between the host's edges, so the cell's own gap is narrower.", "r²SCAN": 2.72}, {"member": "6.25% of the Ga sites (2.6×10²¹ cm⁻³)", "note": "In HSE06, r²SCAN, TASK and LAK it has a moment. In r²SCAN its own states pin the Fermi level, so its carriers are a rough estimate, which is very sensitive to its bonds and the k-mesh. In HSE06 and TASK other states lie between the host's edges, so the cell's own gap is narrower.", "r²SCAN": 2.77}]}]}